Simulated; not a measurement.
{"formula": "Cs4Y3ScTe8", "space_group": "R-3m", "property": "orbital make-up of the electronic states", "method": {"name": "r²SCAN+rVV10, with Löwdin's projections of the states", "program": "our DFT code", "known_error": "In our tests on 61 crystals, our DFT code and VASP agreed within 0.05 eV on a centre and 1 point on a share nine times in ten, but another choice of orbitals often changes a share by 10 to 60% of itself, and typically moves a centre by 0.1 eV, or by 0.3 for an early metal's d and 0.7 for a metal's p."}, "notes": ["Our DFT code projects the states on free atoms' orbitals, made orthogonal by Löwdin's method, and our own script averages over energy, so counts and shares are approximate.", "A shell's centre is the mean energy of the middle 80% of its filled states, over all its element's atoms, and its marks are the means around their 10% and 90% points. Its count includes its share of the bonds, so a formally empty shell has one too.", "Energies are from the valence-band top, and states are counted down to −17 eV. A shell may have gaps between its marks, so its centre is a mean and needn't be a level. Weight in a distant band can pull a mark far out, and the centre too.", "The shares of the highest filled and the lowest empty state are means over any states that are degenerate with them. Those within 0.3 eV can differ, since a flatter band nearby can outweigh that state.", "The rest of the states lies in shells that aren't named, such as most elements' outer s, or in no orbital, as between the atoms. Most metals' empty p shells aren't projected on, so their neighbours' counts and shares take in part of that weight.", "The empty d shell of Cs isn't projected on, so the other atoms' shares take in part of that weight.", "The d shells of Y and Sc are wide enough to take in part of the neighbours' states, so their weight in the filled states can be too high.", "These states are calculated without spin–orbit coupling, which would split Cs 5p and Te 5p.", "The remaining notes are on the crystal's structure and ground state.", "The gap in r²SCAN+rVV10 is typically 20 to 30% too narrow, by our tests.", "With spin–orbit coupling a gap in r²SCAN+rVV10 is usually too narrow, so it needn't be nearer the real one than the gap without."], "structure": {"cell": {"a": 8.918, "c": 26.526}, "sites": [["Cs", "3a", 0, 0, 0], ["Cs", "9e", 0.5, 0, 0], ["Y", "9d", 0.5, 0, 0.5], ["Sc", "3b", 0, 0, 0.5], ["Te", "6c", 0, 0, 0.231], ["Te", "18h", 0.1616, 0.8384, 0.5626]], "relaxed_in": "r²SCAN+rVV10", "starting_structure": "a calculated one from the Alexandria database"}, "values": {"filled_shells": {"Cs 5p": {"electrons_per_atom": 6.0, "centre_eV": -8.85, "lower_mark_eV": -9.4, "upper_mark_eV": -8.6}, "Y 4d": {"electrons_per_atom": 1.8, "centre_eV": null, "lower_mark_eV": null, "upper_mark_eV": -1.1}, "Sc 3d": {"electrons_per_atom": 1.6, "centre_eV": -1.78, "lower_mark_eV": null, "upper_mark_eV": -1.1}, "Te 5s": {"electrons_per_atom": 1.8, "centre_eV": -10.26, "lower_mark_eV": -10.6, "upper_mark_eV": -9.1}, "Te 5p": {"electrons_per_atom": 4.9, "centre_eV": -1.71, "lower_mark_eV": -2.9, "upper_mark_eV": -0.7}}, "shares_within_0.3_eV_of_the_valence_band_top_percent": {"Te 5p": 94, "Y 4d": 3, "Sc 3d": 1, "the rest": 2}, "shares_within_0.3_eV_of_the_conduction_band_bottom_percent": {"Sc 3d": 38, "Y 4d": 38, "Te 5p": 5, "the rest": 19}, "shares_of_the_highest_filled_state_percent": {"Te 5p": 99, "the rest": 1}, "shares_of_the_lowest_empty_state_percent": {"Y 4d": 43, "Sc 3d": 32, "Te 5p": 4, "the rest": 21}}, "ground_state": {"method": "r²SCAN+rVV10", "program": "our DFT code", "energy_above_hull_meV_per_atom": 7, "magnetic_order": "none"}, "notes_on_the_results": {"notes": ["Part of Y 4d lies far down, among the s bands, which pull its lower mark down to −8.8 eV, and can pull its centre too, which comes out at −2.40 eV, so neither is given as a value.", "Part of Sc 3d lies far down, among the s bands, which pull its lower mark down to −5.8 eV, so that isn't given as a value.", "The highest energy at which Cs 5p holds most of the states is −8.43 eV, and the next band begins 4.90 eV above that."]}, "run_times": {"this_property": ["Our DFT code, r²SCAN+rVV10 single point with density of states (16 atoms, 4×4×4 k-mesh, 8×8×8 k-mesh for the density of states): 41 s on 16 vCPUs (AMD EPYC)."]}}